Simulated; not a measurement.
{"material": "amorphous Sc₀.₆Ga₀.₄O₁.₅ on 4H-SiC", "family": "amorphous insulators on GaN and silicon carbide", "design": {"channel": "4H-SiC", "host": "Sc", "guest": "Ga", "share": 0.4, "nitrogen": 0}, "what": "one cell of amorphous Sc₀.₆Ga₀.₄O₁.₅", "formula": "Ga18Sc28O69", "method": "Quenched from the melt with the learned potential PET-MAD, which also gave the vibrations, and relaxed with its cell in r²SCAN (our DFT code). The gap with vibrations is from one snapshot, so its difference from the gap at rest is noisy. A gap is at Γ. It passes over one filled level for every 20 anions, and up to as many empty ones that are spread over fewer than ten atoms. The optical permittivity is from r²SCAN in VASP.", "check_against_measurements": {"summary": "Barriers for holes were compared with 18 photoemission values from three groups, mostly of simple oxides on GaN. A change of insulator within one group's values was 0.63 eV off, against 1.03 eV for predicting no change, but among the metal oxides alone it was hardly better than predicting no change. Barriers for electrons failed the same check (1.6 eV off, no better than no change), and oxynitrides, the interface's own dipole and the other properties are unchecked.", "properties": {"barrier for holes": {"bar": "missed, with an error in a change of 0.63 eV, where 0.5 was allowed and predicting no change gives 1.03", "least_change_taken_as_resolved": "0.65 eV"}}, "failed": {"barrier for electrons": "an error in a change of 1.63 eV, against a bar of 0.50 and 1.60 for predicting no change"}}, "known_limit": "Against 12 measured cases on GaN and SiC, ten of this method's conduction edges were within about 0.8 eV, as often high as low. MgO's was about 3 eV too low, and that of an oxide of Al and Ti 1.5 eV too high. So a change in the barrier for electrons between insulators was no better than predicting none.", "caveats": ["By our own rule, a cell is partly crystallised if its cations' strongest Bragg peak is over half a perfect crystal's. Glassy ones have 0.15 to 0.4 of it, and some lie between.", "The hybrid's gaps of these glasses can miss those of real films by about 2 eV either way. Silica's is 9.9 eV against a measured 8.9 (Afanas'ev and Stesmans, 2000), and MgO's barriers on GaN are 2.3 eV for holes and 0.1 for electrons, against a measured 1.2 and 2.8 (Supardan and colleagues, 2019)."], "quench_ps": 13.8, "partly_crystallised": false, "density_g_cm3": 4.238, "optical_permittivity_zz": 3.922, "gap_ev": {"r2scan": 3.729, "hse06": 4.796, "dielectric_dependent_pbe0": 5.587, "dielectric_dependent_pbe0_with_vibrations": 5.26}, "cations": {"Ga": {"anions_around": 4.611, "median_bond_angstrom": 1.894}, "Sc": {"anions_around": 5.929, "median_bond_angstrom": 2.122}}, "largest_force_left_ev_angstrom": 0.035, "structure_from_learned_potential": {"lattice_angstrom": [[11.258, 0.0, 0.0], [0.0, 11.258, 0.0], [0.0, 0.0, 11.258]], "sites_fractional": [["O", 0.1353, 0.1051, 0.8978], ["O", 0.2257, 0.3405, 0.7837], ["O", 0.835, 0.4313, 0.1813], ["O", 0.6212, 0.1024, 0.1169], ["Ga", 0.3005, 0.5469, 0.6977], ["O", 0.6825, 0.2815, 0.3374], ["O", 0.5513, 0.452, 0.5029], ["Ga", 0.6459, 0.5782, 0.4491], ["Sc", 0.0168, 0.1802, 0.2945], ["Ga", 0.6946, 0.518, 0.1265], ["O", 0.787, 0.1801, 0.6094], ["Ga", 0.5144, 0.6686, 0.2384], ["Sc", 0.7152, 0.0232, 0.9737], ["O", 0.5997, 0.3802, 0.1218], ["Ga", 0.9265, 0.5982, 0.5336], ["O", 0.4028, 0.3586, 0.3446], ["Ga", 0.0468, 0.6487, 0.7754], ["Sc", 0.5529, 0.9712, 0.3355], ["Sc", 0.4021, 0.2777, 0.8657], ["Ga", 0.995, 0.6795, 0.2988], ["O", 0.4387, 0.4963, 0.7683], ["O", 0.813, 0.8972, 0.5995], ["O", 0.5336, 0.9178, 0.6783], ["O", 0.0517, 0.3759, 0.5974], ["Sc", 0.2749, 0.2597, 0.6252], ["Sc", 0.1941, 0.7755, 0.9222], ["O", 0.5709, 0.2839, 0.8182], ["O", 0.1237, 0.5256, 0.1226], ["O", 0.7594, 0.8702, 0.0901], ["O", 0.6996, 0.0736, 0.8077], ["O", 0.2765, 0.9407, 0.6064], ["Ga", 0.1325, 0.4395, 0.4572], ["O", 0.4773, 0.6465, 0.4102], ["Sc", 0.9477, 0.8366, 0.0429], ["Sc", 0.7745, 0.1511, 0.4134], ["O", 0.3103, 0.14, 0.4872], ["Sc", 0.2244, 0.1199, 0.0471], ["Sc", 0.912, 0.9044, 0.4471], ["O", 0.3184, 0.9948, 0.1475], ["O", 0.8436, 0.1329, 0.2277], ["O", 0.3998, 0.1404, 0.9749], ["O", 0.6468, 0.6963, 0.574], ["O", 0.9874, 0.4914, 0.8437], ["O", 0.4528, 0.9064, 0.4549], ["Ga", 0.8571, 0.4274, 0.347], ["Sc", 0.4305, 0.0499, 0.5871], ["O", 0.3329, 0.6883, 0.6129], ["O", 0.2374, 0.5431, 0.3805], ["O", 0.7372, 0.4203, 0.7378], ["O", 0.2124, 0.612, 0.8207], ["Sc", 0.4787, 0.7678, 0.5543], ["Sc", 0.1478, 0.9085, 0.2303], ["Sc", 0.5326, 0.2665, 0.4321], ["Sc", 0.972, 0.1549, 0.9606], ["O", 0.39, 0.4168, 0.9843], ["Sc", 0.2107, 0.0133, 0.7662], ["O", 0.2862, 0.4421, 0.5672], ["O", 0.5185, 0.7127, 0.8522], ["O", 0.9005, 0.9992, 0.9764], ["O", 0.067, 0.1805, 0.1156], ["Ga", 0.7577, 0.7633, 0.6782], ["Ga", 0.8213, 0.527, 0.8186], ["O", 0.0747, 0.6276, 0.6084], ["Ga", 0.172, 0.0315, 0.496], ["O", 0.1608, 0.0657, 0.3256], ["O", 0.9088, 0.2866, 0.4064], ["O", 0.1505, 0.7349, 0.2713], ["O", 0.7949, 0.5084, 0.4782], ["O", 0.3267, 0.7174, 0.0276], ["O", 0.0005, 0.5238, 0.3814], ["O", 0.3227, 0.2443, 0.1522], ["O", 0.1186, 0.8297, 0.7571], ["O", 0.5994, 0.0925, 0.4958], ["Sc", 0.5612, 0.4031, 0.684], ["Sc", 0.4244, 0.5866, 0.943], ["Sc", 0.9633, 0.2139, 0.5857], ["Sc", 0.2886, 0.2089, 0.323], ["O", 0.1429, 0.2984, 0.3708], ["O", 0.7494, 0.8043, 0.8324], ["Ga", 0.3893, 0.5001, 0.4375], ["Sc", 0.6641, 0.7486, 0.9699], ["O", 0.3863, 0.5665, 0.1983], ["Ga", 0.8144, 0.9695, 0.2103], ["O", 0.8692, 0.6389, 0.6982], ["Ga", 0.2266, 0.594, 0.2238], ["O", 0.5046, 0.8311, 0.2153], ["O", 0.7817, 0.5713, 0.9732], ["O", 0.4683, 0.1277, 0.2985], ["Ga", 0.0661, 0.3645, 0.7672], ["Sc", 0.6974, 0.0252, 0.6439], ["O", 0.3449, 0.1297, 0.735], ["Ga", 0.4561, 0.1257, 0.1298], ["O", 0.7934, 0.2179, 0.9812], ["O", 0.6591, 0.5923, 0.28], ["Sc", 0.4104, 0.8682, 0.0656], ["O", 0.0919, 0.8857, 0.473], ["O", 0.9645, 0.9058, 0.243], ["O", 0.1228, 0.885, 0.0555], ["O", 0.3253, 0.9021, 0.875], ["Sc", 0.7497, 0.2468, 0.8052], ["O", 0.906, 0.7268, 0.4285], ["O", 0.1198, 0.1262, 0.6254], ["O", 0.9231, 0.68, 0.1543], ["Sc", 0.4248, 0.3963, 0.153], ["Sc", 0.9748, 0.5516, 0.0468], ["Ga", 0.4806, 0.8705, 0.8244], ["O", 0.0136, 0.7032, 0.934], ["O", 0.9503, 0.2472, 0.7881], ["O", 0.9471, 0.0814, 0.4505], ["Sc", 0.7239, 0.2537, 0.1497], ["O", 0.5706, 0.6243, 0.0694], ["O", 0.5584, 0.9117, 0.9665], ["O", 0.4636, 0.2678, 0.6013], ["O", 0.7393, 0.9617, 0.3559], ["Sc", 0.1796, 0.7855, 0.5963]]}, "structure_after_r2scan": {"lattice_angstrom": [[11.26, -0.175, 0.019], [-0.175, 11.346, -0.153], [0.019, -0.153, 11.1]], "sites_fractional": [["O", 0.1355, 0.097, 0.8975], ["O", 0.2275, 0.3336, 0.7892], ["O", 0.8315, 0.4272, 0.1817], ["O", 0.6216, 0.0976, 0.1245], ["Ga", 0.3082, 0.5582, 0.6969], ["O", 0.695, 0.2937, 0.3469], ["O", 0.5488, 0.4585, 0.5065], ["Ga", 0.6462, 0.5814, 0.4497], ["Sc", 0.0182, 0.181, 0.295], ["Ga", 0.6956, 0.5136, 0.1231], ["O", 0.7904, 0.177, 0.6135], ["Ga", 0.5178, 0.6643, 0.2356], ["Sc", 0.7171, 0.023, 0.9725], ["O", 0.5983, 0.3733, 0.1236], ["Ga", 0.9253, 0.598, 0.5303], ["O", 0.4039, 0.3619, 0.3434], ["Ga", 0.051, 0.6542, 0.7699], ["Sc", 0.5521, 0.9793, 0.3283], ["Sc", 0.3977, 0.2651, 0.868], ["Ga", 0.9937, 0.6638, 0.2969], ["O", 0.4422, 0.5071, 0.7706], ["O", 0.8164, 0.8985, 0.6011], ["O", 0.5298, 0.921, 0.6771], ["O", 0.0631, 0.3709, 0.6022], ["Sc", 0.2713, 0.264, 0.6241], ["Sc", 0.1943, 0.7793, 0.9257], ["O", 0.5682, 0.2834, 0.818], ["O", 0.1172, 0.5236, 0.1222], ["O", 0.7584, 0.8705, 0.0898], ["O", 0.6966, 0.0731, 0.8064], ["O", 0.2754, 0.9404, 0.599], ["Ga", 0.1305, 0.4421, 0.4582], ["O", 0.4775, 0.6473, 0.407], ["Sc", 0.9466, 0.841, 0.0452], ["Sc", 0.7762, 0.1527, 0.4185], ["O", 0.3097, 0.1389, 0.4861], ["Sc", 0.2189, 0.0958, 0.052], ["Sc", 0.9098, 0.9029, 0.4415], ["O", 0.3349, 0.9905, 0.1576], ["O", 0.8418, 0.1356, 0.2297], ["O", 0.3984, 0.1292, 0.9734], ["O", 0.6472, 0.7031, 0.5728], ["O", 0.9896, 0.4975, 0.8398], ["O", 0.4547, 0.9109, 0.4491], ["Ga", 0.8408, 0.4134, 0.3518], ["Sc", 0.4313, 0.0566, 0.5847], ["O", 0.3348, 0.6967, 0.611], ["O", 0.2379, 0.5424, 0.378], ["O", 0.7378, 0.4178, 0.7353], ["O", 0.2142, 0.614, 0.8214], ["Sc", 0.4813, 0.775, 0.5479], ["Sc", 0.1405, 0.9027, 0.244], ["Sc", 0.5347, 0.2745, 0.4311], ["Sc", 0.9752, 0.154, 0.9586], ["O", 0.3881, 0.4118, 0.982], ["Sc", 0.2106, 0.0105, 0.7618], ["O", 0.2891, 0.4469, 0.5698], ["O", 0.5022, 0.7216, 0.8678], ["O", 0.9002, 0.9984, 0.9748], ["O", 0.0677, 0.175, 0.1152], ["Ga", 0.7625, 0.7653, 0.6794], ["Ga", 0.824, 0.5276, 0.8148], ["O", 0.077, 0.6241, 0.6009], ["Ga", 0.1722, 0.0328, 0.4927], ["O", 0.1598, 0.0686, 0.3194], ["O", 0.9135, 0.2856, 0.4141], ["O", 0.1477, 0.729, 0.273], ["O", 0.7901, 0.5089, 0.4805], ["O", 0.314, 0.7173, 0.0387], ["O", 0.9963, 0.5169, 0.3825], ["O", 0.321, 0.2365, 0.1496], ["O", 0.1198, 0.8225, 0.7484], ["O", 0.6005, 0.099, 0.4957], ["Sc", 0.5588, 0.4059, 0.6889], ["Sc", 0.4132, 0.5839, 0.9503], ["Sc", 0.9676, 0.2122, 0.59], ["Sc", 0.2903, 0.21, 0.323], ["O", 0.1473, 0.2976, 0.3763], ["O", 0.7454, 0.803, 0.836], ["Ga", 0.3883, 0.5023, 0.4376], ["Sc", 0.6556, 0.7526, 0.9742], ["O", 0.3859, 0.563, 0.1897], ["Ga", 0.8112, 0.9734, 0.2108], ["O", 0.8713, 0.6423, 0.6979], ["Ga", 0.2276, 0.594, 0.2195], ["O", 0.5155, 0.8248, 0.2113], ["O", 0.7846, 0.5644, 0.9734], ["O", 0.4734, 0.1403, 0.3016], ["Ga", 0.0718, 0.3689, 0.7737], ["Sc", 0.697, 0.0217, 0.6409], ["O", 0.3435, 0.1305, 0.7322], ["Ga", 0.4561, 0.1236, 0.129], ["O", 0.7934, 0.2132, 0.9816], ["O", 0.6602, 0.5912, 0.2784], ["Sc", 0.4139, 0.863, 0.0693], ["O", 0.0945, 0.8872, 0.4572], ["O", 0.9594, 0.9102, 0.2421], ["O", 0.1258, 0.8977, 0.0616], ["O", 0.3221, 0.9039, 0.8765], ["Sc", 0.7468, 0.2468, 0.8044], ["O", 0.909, 0.7249, 0.4277], ["O", 0.1198, 0.1227, 0.6263], ["O", 0.9226, 0.6828, 0.1527], ["Sc", 0.4229, 0.391, 0.1509], ["Sc", 0.9736, 0.5564, 0.0404], ["Ga", 0.4774, 0.8758, 0.8253], ["O", 0.016, 0.7095, 0.9335], ["O", 0.9536, 0.2509, 0.7926], ["O", 0.9471, 0.0802, 0.4502], ["Sc", 0.7256, 0.2541, 0.1487], ["O", 0.5722, 0.616, 0.0655], ["O", 0.5597, 0.9175, 0.9674], ["O", 0.4603, 0.2717, 0.5991], ["O", 0.7368, 0.9636, 0.3587], ["Sc", 0.1808, 0.7836, 0.5818]]}, "run_times": ["r²SCAN and HSE06 on the channel's crystal in our DFT code (8 atoms): 8 s on 16 vCPUs (Intel Xeon).", "melt, quench and vibrations of the glass with PET-MAD, 6 runs (115 atoms): 1,354 to 2,599 s each on 4 vCPUs (AMD EPYC, Intel Xeon).", "r²SCAN relaxation of the glass in our DFT code, 6 runs (115 atoms): 100 to 635 s each on 16 vCPUs (AMD EPYC, Intel Xeon).", "levels of the glass in our DFT code, once with HSE06 and twice with dielectric-dependent PBE0, 6 runs (115 atoms): 388 to 642 s each on 16 vCPUs (AMD EPYC).", "melt and quench of the insulator on the channel with PET-MAD, 10 runs (285 atoms): 927 to 1,971 s each on 16 vCPUs (AMD EPYC, Intel Xeon).", "r²SCAN relaxation of the stack in our DFT code, 10 runs (381 atoms): 204 to 330 s each on 16 vCPUs (AMD EPYC, Intel Xeon)."]}